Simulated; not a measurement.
{"formula": "ZrMo2", "space_group": "Fd-3m", "property": "surface energy and work function", "of": {"face": "(1 0 0)", "termination": "half a plane of Mo, with Zr at 0.95 Å beneath it as cut"}, "method": {"name": "r²SCAN on a slab", "program": "dft", "known_error": "In our r²SCAN tests, work functions were 0.2 eV too low on average and up to 0.7 (37 faces of 16 crystals), and five elements' mean surface energies within 21% of measurement; compounds' are untested."}, "notes": ["The surface stress is rough: in our test on one face of a metal, it went from 0.8 to 1.9 N/m with the mesh and the thickness.", "The cut leaves half of one plane on each side, and a face that ends in a whole plane can have very different values.", "The cut breaks 34.7 Zr–Mo (3.15 Å), 13.9 Mo–Mo (2.69 Å) and 6.9 Zr–Zr (3.29 Å) bonds per nm², for the two new faces together.", "The slab is bare and stoichiometric. A learned potential (PET-OMat) chose its cut and starting positions, from which r²SCAN relaxed it. A reconstruction may have been missed, and no other thickness was tried."], "caution": "The crystal's structure or ground state is in some doubt; see the notes after the results.", "structure": {"origin_choice": 2, "cell": {"a": 7.597}, "sites": [["Zr", "8a", 0.125, 0.125, 0.125], ["Mo", "16d", 0.5, 0.5, 0.5]], "relaxed_in": "r²SCAN", "starting_structure": "a measured one from the Crystallography Open Database", "slab": {"atoms": 48, "thickness_A": 15.2, "surface_cell": {"a": 5.37, "b": 10.74, "gamma": 90.0}}}, "values": {"surface_energy_J_per_m2": 2.81, "work_function_eV": 3.76, "tensile_surface_stress_averaged_over_directions_N_per_m": 3.2, "outer_atoms_move_out_from_slab_middle_A": {"Mo": -0.22}}, "ground_state": {"method": "r²SCAN", "program": "dft", "energy_above_hull_meV_per_atom": 0, "magnetic_order": "none"}, "notes_on_the_results": {"notes": ["Another cut of this face gives 2.91 J/m², as the mean of its two sides.", "The remaining notes are on the crystal's structure and ground state.", "Learned potentials relaxed some other structures of this formula and put them higher, and DFT didn't calculate them, so one may still be lower."]}, "run_times": {"this_property": ["The learned potential PET-OMat, first guess at the structure, which DFT may not use (6 atoms): 7 s on 4 vCPUs (Intel Xeon).", "The learned potential PET-OMat, screening and relaxations of candidate slabs, 4 runs (at most 112 atoms): from 32 s (1 face) to 2.3 min (7 faces) on 16 vCPUs (AMD EPYC), summing to 4.0 min.", "r²SCAN relaxation in a fixed cell, 2 runs (cell with vacuum, 5 steps): 76 s (24 atoms, 49 k-points) and 8.7 min (30 atoms, 35 k-points) on 4 vCPUs.", "r²SCAN relaxation in a fixed cell, 4 runs (cell with vacuum): from 74 s (48 atoms, 28 k-points, 6 steps) to 2.8 min (60 atoms, 20 k-points, 5 steps) on 16 vCPUs, summing to 7.2 min.", "r²SCAN single point, 8 runs: from 46 s (6 atoms, 1,815 k-points) to 4.8 min (12 atoms, 1,188 k-points) on 4 vCPUs, summing to 18 min.", "r²SCAN single point, 4 runs: from 62 s (12 atoms, 1,200 k-points) to 6.2 min (60 atoms, 48 k-points, cell with vacuum) on 16 vCPUs (Intel Xeon), summing to 11 min.", "Together these used 7.7 vCPU-hours.", "These runs were for 6 cuts of its faces together."]}}